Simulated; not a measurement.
{"formula": "CaPd4Zn8", "space_group": "I4/mmm", "property": "electric field gradients and quadrupole couplings", "method": {"name": "r²SCAN", "program": "our DFT code", "known_error": "In our tests on 74 crystals, 83 quadrupole couplings of various elements lay typically 10% from the measured ones, and within 25% four times in five, though small ones can be far off."}, "notes": ["The gradients are for atoms at rest. Vzz is the tensor's principal value of largest size. A coupling is the size of eQVzz/h, for the isotope's tabulated quadrupole moment Q (Stone, IAEA, INDC(NDS)-0833, 2021). A site's number counts its element's sites in the structure's order.", "The gradient at Pd is what is left of large parts that cancel. In our repeats of gradients over 0.3 × 10²¹ V/m² that passed our other checks, our DFT code's and VASP's sizes differed by over a quarter at 3 of 36 sites of Pd and 12 of 55 of Pt."], "caution": "Some of these results are doubtful; see the notes after them.", "structure": {"cell": {"a": 8.679, "c": 5.455}, "sites": [["Ca", "2a", 0, 0, 0], ["Pd", "8f", 0.25, 0.25, 0.25], ["Zn", "8i", 0.3462, 0, 0], ["Zn", "8j", 0.2792, 0.5, 0]], "relaxed_in": "r²SCAN", "starting_structure": "a calculated one from the Alexandria database"}, "values": {"sites": {"Ca": {"Vzz_1e21_V_per_m2": 1.86, "asymmetry": 0.0, "isotope": "43Ca", "quadrupole_coupling_size_MHz": 1.84, "highest_NQR_line_MHz": 0.394}, "Pd": {"Vzz_1e21_V_per_m2": -7.35, "asymmetry": 0.06, "isotope": "105Pd", "quadrupole_coupling_size_MHz": 117, "highest_NQR_line_MHz": 35.2}, "Zn1": {"Vzz_1e21_V_per_m2": -5.49, "asymmetry": 0.33, "Vzz_axis": "at right angles to c", "isotope": "67Zn", "quadrupole_coupling_size_MHz": 16.2, "highest_NQR_line_MHz": 4.76}, "Zn2": {"Vzz_1e21_V_per_m2": -6.81, "asymmetry": 0.45, "Vzz_axis": "at right angles to c", "isotope": "67Zn", "quadrupole_coupling_size_MHz": 20.1, "highest_NQR_line_MHz": 5.82}}}, "ground_state": {"method": "r²SCAN", "program": "our DFT code", "energy_above_hull_meV_per_atom": 43, "magnetic_order": "none"}, "notes_on_the_results": {"notes": ["At Ca and Pd, a coarser mesh of k-points may change the gradient by up to a quarter, or by 0.04 × 10²¹ V/m² where it is small."]}, "run_times": {"this_property": ["Our DFT code, r²SCAN single point with electric field gradients (13 atoms, 1,215 k-points): 15 s on 16 vCPUs (AMD EPYC).", "Our DFT code, r²SCAN single point with electric field gradients (13 atoms, 500 k-points): 26 s on 4 vCPUs (AMD EPYC).", "Together these used 5.7 vCPU-minutes."]}}